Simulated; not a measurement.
{"formula": "NbW4Mo5", "space_group": "P4/mmm", "property": "orbital make-up of the electronic states", "method": {"name": "r²SCAN, with Löwdin's projections of the states", "program": "our DFT code", "known_error": "In our tests on 61 crystals, our DFT code and VASP agreed within 0.05 eV on a centre and 1 point on a share nine times in ten, but another choice of orbitals often changes a share by 10 to 60% of itself, and typically moves a centre by 0.1 eV, or by 0.3 for an early metal's d and 0.7 for a metal's p."}, "notes": ["Our DFT code projects the states on free atoms' orbitals, made orthogonal by Löwdin's method, and our own script averages over energy, so counts and shares are approximate.", "A shell's centre is the mean energy of the middle 80% of its filled states, over all its element's atoms, and its marks are the means around their 10% and 90% points. Its count includes its share of the bonds, so a formally empty shell has one too.", "Energies are from the Fermi level, and states are counted down to −17 eV. A shell may have gaps between its marks, so its centre is a mean and needn't be a level. Weight in a distant band can pull a mark far out, and the centre too.", "Densities of states are of both spins, and are converged to about 5%, except beside narrow peaks and in dips. Those at the Fermi level are averaged over about 0.1 eV, so beside a steep edge they take in its tail.", "The rest of the states lies in shells that aren't named, such as most elements' outer s, or in no orbital, as between the atoms. Most metals' empty p shells aren't projected on, so their neighbours' counts and shares take in part of that weight.", "These states are calculated without spin–orbit coupling, which would split W 5d."], "structure": {"cell": {"a": 3.169, "c": 15.88}, "sites": [["Nb", "1a", 0, 0, 0], ["W", "2g", 0, 0, 0.2015], ["W", "2g", 0, 0, 0.4006], ["Mo", "1d", 0.5, 0.5, 0.5], ["Mo", "2h", 0.5, 0.5, 0.1037], ["Mo", "2h", 0.5, 0.5, 0.3018]], "relaxed_in": "r²SCAN", "starting_structure": "a calculated one from the Alexandria database"}, "values": {"filled_shells": {"Nb 4d": {"electrons_per_atom": 4.1, "centre_eV": -2.44, "lower_mark_eV": -4.3, "upper_mark_eV": -0.9}, "W 5d": {"electrons_per_atom": 4.8, "centre_eV": -3.04, "lower_mark_eV": -5.0, "upper_mark_eV": -1.2}, "Mo 4d": {"electrons_per_atom": 5.2, "centre_eV": -2.85, "lower_mark_eV": -4.9, "upper_mark_eV": -1.0}}, "states_at_the_fermi_level_per_eV_per_atom": 0.51, "mean_states_per_eV_per_atom_in_ranges_from_the_fermi_level": {"−1.5 to 0 eV": 0.66, "−0.3 to 0 eV": 0.45, "0 to 0.3 eV": 0.5, "0 to 1.5 eV": 0.71}, "shares_at_the_fermi_level_percent": {"Mo 4d": 56, "W 5d": 23, "Nb 4d": 7, "the rest": 14}, "states_at_the_fermi_level_per_eV_per_atom_of_its_element": {"Nb 4d": 0.36, "W 5d": 0.29, "Mo 4d": 0.58}}, "ground_state": {"method": "r²SCAN", "program": "our DFT code", "energy_above_hull_meV_per_atom": 8, "magnetic_order": "none"}, "notes_on_the_results": {"notes": ["Within 1.5 eV of the Fermi level the density of states, per eV and atom and averaged over about 0.1 eV, is highest (1.41) at the lower end of that range. Within 1.5 eV of the Fermi level it is lowest (0.37) at −0.35 eV."]}, "run_times": {"this_property": ["Our DFT code, r²SCAN single point with density of states (10 atoms, 363 k-points, 2,205-point k-mesh for the density of states): 18 s on 16 vCPUs (AMD EPYC)."]}}